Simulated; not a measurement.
{"formula": "Cs2Pt3O8", "space_group": "C2/m", "property": "magnetic ground state among collinear orders", "method": {"name": "r²SCAN", "program": "dft", "known_error": "On oxides and halides that come out as metals without a U in our tests, it told rightly whether a magnet has a net moment or is an antiferromagnet in 25 of 44, and gave moments to 32 of 38 that have no magnetic order. Its competing phases and elements may have used any of our builds. Put on one zero, their energies agreed within 0.13 meV per atom in nine of ten, but about one magnetic run in fifty ended in another state."}, "notes": ["The moments are spins alone, and a site's is that within a sphere whose radius is about 0.4 of its atom's shortest bond.", "A label such as Pt1 counts that element's sites, in the structure's order.", "The values with spin–orbit coupling rest on a further run, with no atom moved and the spins started along c. All the others leave it out.", "Without a U, r²SCAN can turn an insulating oxide or halide with moments into a metal.", "r²SCAN can give a metal moments that are too large, or that the real one lacks, and can choose the wrong order."], "caution": "Some of these results are doubtful; see the notes after them.", "values": {"magnetic_order": "antiferromagnetic", "kind_of_order_is_decided_in_this_method": false, "net_moment_μB_per_formula_unit": 0.0, "site_moments_μB": {"Pt1": [0.22, -0.22], "Pt2": [0.2, -0.2], "O2": [0.14, -0.14], "O3": [0.2, -0.2]}, "with_spin_orbit": {"sizes_of_spin_moments_μB": {"Pt": 0.2, "O": {"from": 0.0, "to": 0.19}}}, "without_it_on_the_same_k_points": {"sizes_of_spin_moments_μB": {"Pt": 0.21, "O": {"from": 0.0, "to": 0.2}}}, "list_of_orders": [{"order": "the ground state's order (spins opposed in none of the Pt2–Pt2 pairs at 3.05 Å, none of the Pt1–Pt2 pairs at 3.10 Å, none of the Pt1–Pt1 pairs at 5.32 Å and all of the Pt1–Pt2 pairs at 6.95 Å)", "energy_meV_per_magnetic_atom": -0.9}, {"order": "parallel spins", "energy_meV_per_magnetic_atom": 0}, {"order": "spins opposed in all of the Pt1–Pt1 pairs at 5.32 Å (0.2 μB on only 1/3 of the Pt)", "energy_meV_per_magnetic_atom": 8.2}, {"order": "spins opposed in all of the Pt2–Pt2 pairs at 3.05 Å, none of the Pt1–Pt2 pairs at 3.10 Å, none of the Pt1–Pt1 pairs at 5.32 Å and half of the Pt1–Pt2 pairs at 6.95 Å (0.2 μB on only 1/3 of the Pt)", "energy_meV_per_magnetic_atom": 26}]}, "structure": {"cell": {"a": 14.183, "b": 6.243, "c": 5.319, "beta": 107.57}, "sites": [["Cs", "4i", 0.2711, 0, 0.8126], ["Pt", "2a", 0, 0, 0], ["Pt", "4h", 0, 0.2554, 0.5], ["O", "4i", 0.074, 0, 0.3944], ["O", "4i", 0.4209, 0, 0.5535], ["O", "8j", 0.0751, 0.2224, 0.8772]], "relaxed_in": "r²SCAN", "starting_structure": "a calculated one from the Alexandria database"}, "ground_state": {"method": "r²SCAN", "program": "dft", "energy_above_hull_meV_per_atom": 0}, "notes_on_the_results": {"notes": ["By their coarse meshes of k-points, the list's energies can be several meV off.", "The magnetic order is undecided, since the lowest states are too close to rank with confidence. One of them has a net moment of 2.0 μB per formula unit, and the values are for another. Spins are parallel out to 6.24 Å, and opposed in all of the Pt1–Pt2 pairs at 6.95 Å and in all of the Pt2–Pt2 pairs at 7.09 Å. The spins form alternating (100) layers, 6.8 Å apart.", "This is the lowest state found from 15 collinear starts. The list's distances and energies, per Pt, are from rougher runs with fewer k-points, on the structure relaxed from parallel spins. With the full k-points, and relaxed only where that promised a gain, this state lies 1.0 meV per Pt below parallel spins. Relaxing this order promised next to no gain, so its structure is the one to which the parallel start relaxed. The list leaves out further states, from +25 up."]}}